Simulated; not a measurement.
{"formula": "Mg2Pd4Pt2P", "space_group": "I4/mmm", "property": "electric field gradients and quadrupole couplings", "method": {"name": "r²SCAN", "program": "dft", "known_error": "In our tests on 74 crystals, 83 quadrupole couplings of various elements lay typically 10% from the measured ones, and within 25% four times in five, though small ones can be far off."}, "notes": ["The gradients are for atoms at rest. Vzz is the tensor's principal value of largest size. A coupling is the size of eQVzz/h, for the isotope's tabulated quadrupole moment Q (Stone, IAEA, INDC(NDS)-0833, 2021).", "Spin–orbit coupling is left out, which can move the gradients at and beside Pt. In our tests it moved some heavy elements' by next to nothing, and Bi's in Bi₂Se₃ by over half."], "caution": "Some of these results are doubtful; see the notes after them.", "structure": {"cell": {"a": 5.882, "c": 8.328}, "sites": [["Mg", "4d", 0, 0.5, 0.25], ["Pd", "8h", 0.2661, 0.2661, 0], ["Pt", "4e", 0, 0, 0.2643], ["P", "2a", 0, 0, 0]], "relaxed_in": "r²SCAN", "starting_structure": "a calculated one from the Alexandria database"}, "values": {"sites": {"Mg": {"Vzz_1e21_V_per_m2": 0.37, "asymmetry": 0.0, "Vzz_axis": "along c", "isotope": "25Mg", "quadrupole_coupling_size_MHz": 1.77, "highest_NQR_line_MHz": 0.53}, "Pd": {"Vzz_1e21_V_per_m2": null}, "Pt": {"Vzz_1e21_V_per_m2": null}, "P": {"Vzz_1e21_V_per_m2": -2.11, "asymmetry": 0.0}}}, "ground_state": {"method": "r²SCAN", "program": "dft", "energy_above_hull_meV_per_atom": 40, "magnetic_order": "none"}, "notes_on_the_results": {"notes": ["In 10²¹ V/m², Vzz comes out as −1.01 (asymmetry 0.23) at Pd and −4.44 (asymmetry 0.00) at Pt. That isn't given as a value, since it's what is left of large parts that cancel, on which our codes have disagreed.", "At P, a coarser mesh of k-points may change the gradient by up to a quarter, or by 0.04 × 10²¹ V/m² where it is small."]}, "run_times": {"this_property": ["r²SCAN single point with electric field gradients (9 atoms, 14×14×14 k-mesh): 14 s on 16 vCPUs (AMD EPYC).", "r²SCAN single point with electric field gradients (9 atoms, 11×11×11 k-mesh): 26 s on 4 vCPUs (AMD EPYC).", "Together these used 5.5 vCPU-minutes."]}}